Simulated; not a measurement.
{"formula": "YScSe3", "space_group": "C2", "property": "Bader charges", "method": {"name": "r²SCAN+rVV10, with Bader's analysis of the density", "program": "our DFT code", "known_error": "In our tests on over 100 crystals, our DFT code's and VASP's mean charges of an element differed by 0.01 e in the median, and by about 0.3 e at most, in perchlorates, where our DFT code's match a calculation with all the electrons."}, "notes": ["A Bader charge is not an oxidation state: in a salt it's usually smaller, and in an alloy it also counts how the atoms share the space.", "Our own script averages the atoms' charges, and gives any maximum of the density on a bond between two like atoms of a non-metal or metalloid to those atoms."], "caution": "The crystal's structure or ground state is in some doubt; see the notes after the results.", "structure": {"cell": {"a": 6.935, "b": 11.879, "c": 6.69, "beta": 110.1}, "sites": [["Y", "2a", 0, 0, 0], ["Y", "2a", 0, 0.3314, 0], ["Sc", "2a", 0, 0.6672, 0], ["Sc", "2b", 0, 0.4987, 0.5], ["Se", "4c", 0.2304, 0.6647, 0.7486], ["Se", "4c", 0.2378, 0.508, 0.2553], ["Se", "4c", 0.2476, 0.3338, 0.7423]], "relaxed_in": "r²SCAN+rVV10", "starting_structure": "a calculated one from the Alexandria database"}, "values": {"mean_charges_e": {"Y": 1.94, "Sc": 1.81, "Se": -1.25}, "mean_basin_volumes_Å3": {"Y": 14.8, "Sc": 10.9, "Se": 34.6}}, "ground_state": {"method": "r²SCAN+rVV10", "program": "our DFT code", "energy_above_hull_meV_per_atom": 25, "magnetic_order": "none"}, "notes_on_the_results": {"notes": ["The remaining notes are on the crystal's structure and ground state.", "At its size, the gap in r²SCAN+rVV10 is typically 20 to 40% too narrow, by our tests, and can be under half the real one."]}, "run_times": {"this_property": ["Our DFT code, r²SCAN+rVV10 single point with Bader charges (10 atoms, 180 k-points): 17 s on 16 vCPUs (AMD EPYC)."]}}